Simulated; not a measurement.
{"formula": "LaPdBi", "space_group": "F-43m", "property": "band gap", "method": {"name": "HSE06, without phonons or spin–orbit coupling, but for the values that name the coupling", "program": "dft", "known_error": "In our tests on nine compounds of Pd, Pt or Ir without moments, none an oxide, fluoride or chloride, HSE06 missed the measured gap by 0.3 eV on average, either way."}, "notes": ["HSE06's band edges were sought on its k-mesh, at points where the ground state's bands lie at or near their edges, and where its own levels pointed to a narrower gap. So a place that symmetry doesn't fix is usually taken from those bands, and is only rough.", "The change that spin–orbit coupling makes to the gap is from HSE06 made self-consistent with it.", "Coordinates of k are in the reciprocal axes of the conventional cell.", "The remaining notes are on the crystal's structure and ground state.", "The ground state's two gaps alone don't show whether spin–orbit coupling has inverted the bands."], "caution": "Some of these results are doubtful; see the notes after them.", "values": {"band_gap_eV": 0.48, "gap_type": "indirect", "valence_top_at": "Γ", "conduction_bottom_at": "near k = (0.75, 0, 0)", "least_direct_gap_eV": 0.96, "least_direct_gap_at": "Γ", "band_gap_with_spin_orbit_eV": 0.24, "least_direct_gap_with_spin_orbit_eV": 0.76}, "measured": ["Measured: band gap 0.05 eV (polycrystal, Arrhenius slope of high-temperature resistivity)."], "structure": {"cell": {"a": 6.888}, "sites": [["La", "4a", 0, 0, 0], ["Pd", "4c", 0.25, 0.25, 0.25], ["Bi", "4b", 0.5, 0.5, 0.5]], "relaxed_in": "r²SCAN+rVV10", "starting_structure": "a calculated one from the Materials Project"}, "ground_state": {"method": "r²SCAN+rVV10", "program": "dft", "energy_above_hull_meV_per_atom": 0, "band_gap_eV": 0.35, "band_gap_with_spin_orbit_eV": 0.16, "magnetic_order": "none"}, "notes_on_the_results": {"notes": ["In so narrow a gap the coupling may have inverted the bands, which this calculation doesn't check."]}, "run_times": {"this_property": ["HSE06 single point with band energies (3 atoms, 6×6×6 k-mesh, bands at 1 k-point): 17 s on 16 vCPUs (AMD EPYC).", "HSE06+SOC single point with band energies, 2 runs (3 atoms, 6×6×6 k-mesh, bands at 2 k-points): 99 s to 2.1 min each on 16 vCPUs (AMD EPYC).", "Together these used 64 vCPU-minutes."]}}